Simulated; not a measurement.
{"formula": "BaNiF6", "space_group": "R-3m", "property": "Seebeck coefficient against doping and temperature", "of": {"carriers": "electrons"}, "method": {"name": "Boltzmann equation at a constant relaxation time, on r²SCAN+U's bands with spin–orbit coupling", "program": "The DFT code and BoltzTraP2 26.3.1"}, "notes": ["BoltzTraP2 interpolated the bands from 155 k-points that symmetry leaves distinct, and misses further points near the edges by about 1 meV.", "Each mass is that of one parabolic band with as many electrons and the same conductivity or Seebeck coefficient.", "The values without an axis are for grains of all orientations side by side.", "While one sign of carrier conducts, the coefficient depends on how the relaxation time changes with energy, and not on its length. The second set of values has scattering in proportion to the density of states, which in doped crystals missed measurements by more, nearly always falling short, and sometimes had the wrong sign.", "Doping only moves the Fermi level in the static crystal's bands, which is crude at 10²¹ per cm³. Phonon drag and polarons are left out, and whether the crystal can be so doped or so heated isn't calculated.", "The remaining notes are on the crystal's structure and ground state.", "In a compound of low-spin Fe, Co or Ni without moments, the gap in r²SCAN+U can be too wide as well as too narrow."], "caution": "Some of these results are doubtful; see the notes after them.", "values": {"net_doping_per_cm3": [1e+18, 1e+19, 1e+20, 1e+21], "seebeck_coefficient_microvolt_per_K": {"300 K": [-818, -619, -421, -227], "600 K": [-865, -667, -468, -269], "900 K": [-882, -683, -485, -285]}, "seebeck_coefficient_with_scattering_by_density_of_states_microvolt_per_K": {"300 K": [-747, -549, -354, -182], "600 K": [-843, -645, -447, -252], "900 K": [-870, -672, -473, -275]}, "seebeck_coefficient_by_axis_microvolt_per_K": {"a": {"300 K": [-814, -616, -418, -222], "600 K": [-860, -661, -463, -263], "900 K": [-877, -678, -480, -280]}, "c": {"300 K": [-823, -625, -427, -234], "600 K": [-873, -675, -476, -277], "900 K": [-888, -690, -492, -292]}}, "conductivity_over_relaxation_time_1e18_per_ohm_m_s": {"300 K": [0.0076, 0.076, 0.75, 7.3], "600 K": [0.0058, 0.058, 0.58, 5.6], "900 K": [0.0045, 0.045, 0.45, 4.4]}, "conductivity_over_relaxation_time_by_axis_1e18_per_ohm_m_s": {"a": {"300 K": [0.007, 0.07, 0.7, 6.8], "600 K": [0.0052, 0.052, 0.51, 5.0], "900 K": [0.0039, 0.039, 0.39, 3.8]}, "c": {"300 K": [0.0086, 0.086, 0.86, 8.4], "600 K": [0.007, 0.07, 0.7, 6.8], "900 K": [0.0056, 0.056, 0.56, 5.5]}}, "fermi_level_above_the_conduction_band_bottom_eV": {"300 K": [-0.17, -0.11, -0.05, 0.01], "600 K": [-0.41, -0.29, -0.17, -0.05], "900 K": [-0.67, -0.49, -0.31, -0.12]}, "conductivity_mass_in_electron_masses": {"300 K": [3.7, 3.7, 3.7, 3.9], "600 K": [4.9, 4.9, 4.9, 5.0], "900 K": [6.3, 6.3, 6.3, 6.5]}, "seebeck_mass_in_electron_masses": {"300 K": [12, 12, 12, 12], "600 K": [8.9, 8.9, 8.9, 8.6], "900 K": [6.7, 6.7, 6.7, 6.5]}, "highest_power_factor_over_relaxation_time_1e10_W_per_m_K2_s": {"300 K": 37, "600 K": 41, "900 K": 35}, "doping_at_that_power_factor_per_cm3": {"300 K": 1e+21, "600 K": 1e+21, "900 K": 1e+21}, "seebeck_coefficient_at_that_power_factor_microvolt_per_K": {"300 K": -227, "600 K": -269, "900 K": -285}, "gap_of_these_bands_eV": 2.4}, "structure": {"cell": {"a": 7.32, "c": 6.966}, "sites": [["Ba", "3a", 0, 0, 0], ["Ni", "3b", 0, 0, 0.5], ["F", "18h", 0.1126, 0.8874, 0.6518]], "relaxed_in": "r²SCAN+U (U = 2.4 eV on Ni)", "starting_structure": "a calculated one from the Materials Project"}, "ground_state": {"method": "r²SCAN+U", "program": "dft", "energy_above_hull_meV_per_atom": 0, "magnetic_order": "none"}, "notes_on_the_results": {"notes": ["The bands have a gap of 2.40 eV, against a gap of 2.40 eV without spin–orbit coupling.", "Within 0.3 eV of their bottom, the conduction bands have minima at Γ (one valley, shared by 2 bands), at the zone-boundary point k = (0.5, 0.5, 0) (3 valleys, 0.02 eV higher) and at the zone-boundary point k = (0, 1, 0.5) (one valley, 0.13 eV higher). Here k is in the reciprocal axes of the conventional cell. Valleys with a barrier of under 15 meV between them count as one.", "The highest power factor is sought among the dopings of 10¹⁷ to 10²¹ per cm³ that give the coefficient the carriers' own sign, and leave the Fermi level within 0.5 eV of the gap. At 300, 600 and 900 K it is still rising at one of those limits.", "The remaining notes are on the crystal's structure and ground state.", "Learned potentials relaxed some other structures of this formula and put them higher, and DFT didn't calculate them, so one may still be lower."], "on_the_method": {"known_error": "In our only tests with gaps over 1 eV in r²SCAN, on three oxides and TiCoSb, whose gaps reach 2.2 eV, it fell short of all 14 measured coefficients, typically by a third."}}, "run_times": {"this_property": ["r²SCAN+U+SOC single point with band energies, 2 runs (8 atoms, 100 k-points): 18 s (bands at 47 k-points) and 31 s (bands at 140 k-points) on 16 vCPUs (AMD EPYC).", "BoltzTraP2, band interpolation and Boltzmann transport (8 atoms, 12 bands, 155 irreducible k-points): 9 s on 4 vCPUs (AMD EPYC).", "BoltzTraP2, band interpolation and search for valleys (8 atoms, 12 bands, 155 irreducible k-points): 4 s on 4 vCPUs (AMD EPYC).", "Together these used 14 vCPU-minutes."]}}